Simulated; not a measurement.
{"formula": "C4H14N2O7S2Zn", "space_group": "P-1", "property": "Bader charges", "method": {"name": "r²SCAN+rVV10, with Bader's analysis of the density", "program": "our DFT code", "known_error": "In our tests on over 100 crystals, our DFT code's and VASP's mean charges of an element differed by 0.01 e in the median, and by about 0.3 e at most, in perchlorates, where our DFT code's match a calculation with all the electrons."}, "notes": ["Sites are numbered by element in the order of the structure's list, and are given only where an element's atoms differ by 0.05 e or more.", "A Bader charge is not an oxidation state: in a salt it's usually smaller, and in an alloy it also counts how the atoms share the space.", "Our own script averages the atoms' charges, and gives any maximum of the density on a bond between two like atoms of a non-metal or metalloid to those atoms.", "The remaining notes are on the crystal's structure and ground state.", "The gap in r²SCAN+rVV10 is typically 20 to 30% too narrow, by our tests."], "values": {"mean_charges_e": {"N": -1.13, "H": 0.29, "Zn": 1.37, "C": 0.28, "O": -1.36, "S": 2.6}, "charges_of_unlike_sites_e": {"H1": 0.63, "H2": 0.09, "H3": 0.11, "H4": 0.52, "H5": 0.63, "H6": 0.08, "H7": 0.09, "H8": 0.52, "H9": 0.06, "H10": 0.11, "H11": 0.53, "H12": 0.1, "H13": 0.5, "H14": 0.11, "O1": -1.25, "O2": -1.39, "O3": -1.35, "O4": -1.36, "O5": -1.36, "O6": -1.37, "O7": -1.4}, "mean_basin_volumes_Å3": {"N": 10.0, "H": 4.2, "Zn": 10.6, "C": 8.0, "O": 15.7, "S": 13.6}}, "structure": {"cell": {"a": 7.925, "b": 8.365, "c": 8.698, "alpha": 88.34, "beta": 89.46, "gamma": 64}, "sites": [["N", "2i", 0.0699, 0.3283, 0.0755], ["N", "2i", 0.3893, 0.6682, 0.5661], ["H", "2i", 0.0322, 0.0747, 0.3491], ["H", "2i", 0.0303, 0.4693, 0.2793], ["H", "2i", 0.0764, 0.2318, 0.8548], ["H", "2i", 0.0463, 0.2295, 0.1331], ["H", "2i", 0.1214, 0.9266, 0.7688], ["H", "2i", 0.1507, 0.6163, 0.079], ["H", "2i", 0.1748, 0.4726, 0.8338], ["H", "2i", 0.2141, 0.2894, 0.0713], ["H", "2i", 0.2324, 0.5681, 0.444], ["H", "2i", 0.2645, 0.7451, 0.3488], ["H", "2i", 0.2664, 0.7509, 0.6236], ["H", "2i", 0.4052, 0.4483, 0.6981], ["H", "2i", 0.4667, 0.7393, 0.5485], ["H", "2i", 0.4598, 0.4458, 0.231], ["Zn", "2i", 0.4976, 0.0058, 0.7517], ["C", "2i", 0.0026, 0.6448, 0.0853], ["C", "2i", 0.026, 0.5051, 0.8372], ["C", "2i", 0.3327, 0.6222, 0.4175], ["C", "2i", 0.4977, 0.509, 0.6664], ["O", "2i", 0.0657, 0.8535, 0.7256], ["O", "2i", 0.21, 0.0381, 0.4982], ["O", "2i", 0.3154, 0.9434, 0.8607], ["O", "2i", 0.336, 0.2149, 0.3515], ["O", "2i", 0.325, 0.9324, 0.1421], ["O", "2i", 0.3365, 0.2173, 0.6305], ["O", "2i", 0.42, 0.2917, 1.0035], ["S", "2i", 0.2138, 0.2162, 0.4937], ["S", "2i", 0.37, 0.811, 0.0028]], "relaxed_in": "r²SCAN+rVV10", "starting_structure": "a measured one from the Crystallography Open Database"}, "ground_state": {"method": "r²SCAN+rVV10", "program": "our DFT code", "energy_above_hull_meV_per_atom": 161, "magnetic_order": "none"}, "run_times": {"this_property": ["Our DFT code, r²SCAN+rVV10 single point with Bader charges (60 atoms, 90 k-points): 47 s on 16 vCPUs (AMD EPYC)."]}}